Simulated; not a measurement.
{"formula": "BaSr2AlO4F", "space_group": "I4/mcm", "property": "lattice thermal conductivity", "of": {"temperature_K": 600}, "method": {"name": "the phonons' Boltzmann equation with three-phonon, four-phonon and isotope scattering, and wave-like tunnelling between branches, on forces from r²SCAN", "program": "The DFT code, phono3py 4.13 and FourPhonon 1.3, with our own scripts for the force constants", "known_error": "In our test of r²SCAN near 300 K on 7 crystals with such strongly damped phonons, it was typically a factor of 1.4 from the measured value, and mostly too low."}, "notes": ["Ba and Sr are ordered here on sites with like surroundings, over which a real sample may mix them at random. The conductivity is the ordered model's. Scattering by disorder is left out, so the disordered alloy's may be several times lower, above all where it mixes unlike masses.", "The conductivity is a mean over directions, for the perfect lattice as it is at 0 K, whether or not that survives to this temperature.", "The force constants were fitted to the forces in 66 randomly displaced supercells, with Born charges found by perturbation theory with r²SCAN.", "The strongest bonds set the cubic forces' share, which says little of a loosely held atom.", "The carriers' medians are weighted by the heat that each mode carries, and that of the free path needn't be the product of the other two. These medians follow whichever modes still carry the heat, so more scattering can raise them.", "Branches are counted from the lowest at each wavevector.", "The phonons' mesh has 490 wavevectors, and a listed mode's share of the heat is that of all its equivalent wavevectors together. The modes nearest Γ also stand for the longer waves that the mesh misses, so their shares, and those of the lowest frequencies, depend on the mesh. The four-phonon rates are sampled at random, so the lifetime and share of a mode that is scattered mostly that way can be far off.", "Tunnelling between branches is in the conductivity, and is left out of the shares of the heat and of the medians.", "The grains' walls are taken to scatter every phonon.", "Wavevectors q are in the reciprocal axes of the conventional cell.", "The remaining notes are on the crystal's structure and ground state.", "The gap in r²SCAN is typically 20 to 30% too narrow, by our tests."], "caution": "Some of these results are doubtful; see the notes after them.", "values": {"conductivity_W_per_m_K": 1.8, "conductivity_by_axis_W_per_m_K": {"a": 1.8, "b": 1.8, "c": 1.9}, "isotopically_pure_conductivity_W_per_m_K": 1.8, "conductivity_in_100_nm_grains_W_per_m_K": 1.6, "frequency_below_which_heat_is_carried_in_100_nm_grains_cm-1": {"50%": 78, "90%": 359}, "percent_of_heat_by_the_lowest_three_branches_in_100_nm_grains": 54, "lattice_thermal_diffusivity_mm2_per_s": 0.7, "isochoric_heat_capacity_MJ_per_m3_K": 2.64, "heat_carriers": {"median_free_path_nm": 6.2, "median_speed_km_per_s": 2.8, "median_lifetime_ps": 2.5, "percent_of_heat_capacity_that_carries_half_the_heat": 0.96}, "frequency_below_which_heat_is_carried_cm-1": {"50%": 64, "90%": 330}, "percent_of_heat_by_frequency_cm-1": {"0 to 50": 37, "50 to 100": 26, "100 to 150": 13, "150 to 200": 6, "200 to 250": 5, "250 to 300": 2, "300 to 350": 3, "350 to 400": 3, "400 to 450": 2, "over 450": 4}, "percent_of_heat_by_branch": {"1": 21, "2": 21, "3": 19, "4": 1, "5": 1, "6": 0, "7 to 54": 37}, "modes_that_carry_the_most_heat": [{"branch": 3, "at": "q = (1/7, 0, 0)", "equivalent_wavevectors": 4, "frequency_cm-1": 38, "speed_km_per_s": 5.4, "lifetime_ps": 9.2, "percent_of_heat": 4.7}, {"branch": 3, "at": "q = (0, 0, 1/5)", "equivalent_wavevectors": 2, "frequency_cm-1": 37, "speed_km_per_s": 6.0, "lifetime_ps": 17, "percent_of_heat": 4.4}, {"branch": 2, "at": "q = (1/7, 0, 1/5)", "equivalent_wavevectors": 8, "frequency_cm-1": 30, "speed_km_per_s": 3.2, "lifetime_ps": 14, "percent_of_heat": 4.2}, {"branch": 1, "at": "q = (1/7, 0, 0)", "equivalent_wavevectors": 4, "frequency_cm-1": 22, "speed_km_per_s": 3.2, "lifetime_ps": 18, "percent_of_heat": 3.2}, {"branch": 3, "at": "q = (1/7, 0, 1/5)", "equivalent_wavevectors": 8, "frequency_cm-1": 53, "speed_km_per_s": 5.5, "lifetime_ps": 3.8, "percent_of_heat": 3.2}, {"branch": 1, "at": "q = (1/7, 0, 1/5)", "equivalent_wavevectors": 8, "frequency_cm-1": 30, "speed_km_per_s": 3.2, "lifetime_ps": 9.8, "percent_of_heat": 2.9}, {"branch": 2, "at": "q = (1/7, 0, 0)", "equivalent_wavevectors": 4, "frequency_cm-1": 24, "speed_km_per_s": 3.4, "lifetime_ps": 12, "percent_of_heat": 2.5}, {"branch": 2, "at": "q = (1/7, 1/7, 1/5)", "equivalent_wavevectors": 8, "frequency_cm-1": 38, "speed_km_per_s": 3.1, "lifetime_ps": 7.5, "percent_of_heat": 1.9}], "heat_capacity_weighted_anharmonic_linewidth_percent_of_frequency": 4.8, "cubic_forces_at_classical_thermal_displacements_percent_of_harmonic": 22, "four_phonon_percent_of_heat_carrying_phonons_scattering": 18, "tunnelling_percent_of_conductivity": 23}, "structure": {"cell": {"a": 6.901, "c": 11.206}, "sites": [["Ba", "4a", 0, 0, 0.25], ["Sr", "8h", 0.1688, 0.6688, 0], ["Al", "4b", 0, 0.5, 0.25], ["O", "16l", 0.1385, 0.6385, 0.3535], ["F", "4c", 0, 0, 0]], "relaxed_in": "r²SCAN", "starting_structure": "a calculated one from the Materials Cloud three-dimensional crystals database, as copied in the data set Massive Atomic Diversity"}, "ground_state": {"method": "r²SCAN", "program": "dft", "energy_above_hull_meV_per_atom": 0, "magnetic_order": "none"}, "notes_on_the_results": {"notes": ["The conductivity would be 19% higher without four-phonon scattering, and unchanged in the relaxation-time approximation.", "Our own correction for the longest sound waves, which phono3py's mesh samples poorly, gives 10% of the conductivity.", "Tunnelling isn't calculated again for the mean values without four-phonon scattering, with one isotope of each element and in grains, but is held at 0.43 W/(m K).", "By the fitted force constants, the lowest optical mode at Γ is 81 cm⁻¹, moving the atoms mostly perpendicular to c, with 84% of its kinetic energy on Ba and 15% on Sr; and the lowest mode of the waves that double the cell, at q = (1/2, 0, 1/2), is 75 cm⁻¹, moving the atoms mostly perpendicular to c, with 69% of its kinetic energy on Ba and 22% on Sr.", "At 600 K its phonons are strongly damped. Heat then also shifts their frequencies, which is left out, and can change the value by a third or more.", "A separate calculation of its harmonic spectrum, by frozen waves, found no imaginary mode at its own wavevectors."]}, "run_times": {"this_property": ["Drawing of randomly displaced supercells: 2 s on 4 vCPUs (AMD EPYC).", "r²SCAN single point, 48 runs: from 7 s (90 atoms, 2 k-points) to 25 s (90 atoms, 9 k-points) on 16 vCPUs (AMD EPYC), summing to 10 min.", "r²SCAN single point, 22 runs: from 15 s (72 atoms, 2 k-points) to 22 s (54 atoms, 4 k-points) on 4 vCPUs (AMD EPYC), summing to 6.7 min.", "r²SCAN DFPT permittivity and Born charges with their ground state (18 atoms, 32 k-points, further k-points of its own for the field's response): 10 s on 16 vCPUs (AMD EPYC).", "phono3py and FourPhonon, phonon Boltzmann transport with three-phonon scattering and randomly sampled four-phonon processes, after a fit of force constants to given forces (18 atoms, 490 three-phonon q-points): 3.4 min on 16 vCPUs (AMD EPYC).", "Together these used 4.2 vCPU-hours."]}}